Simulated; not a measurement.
{"formula": "CePdTl", "space_group": "P-62m", "property": "surface energy and work function", "of": {"face": "(1 0 -1 1)", "terminations": ["Tl, with Ce at 0.32 Å beneath it as cut", "Ce, with Tl at 0.58 Å beneath it as cut"]}, "method": {"name": "r²SCAN on a slab", "program": "dft", "known_error": "In our r²SCAN tests on four faces of Fe and Ni, work functions were 0.25 to 1.0 eV too low, and Fe's mean surface energy matched measurement; other magnets' are untested."}, "notes": ["The slab was started in the crystal's magnetic order, and no other was tried at the face.", "Its f electrons can settle in other orbitals than the crystal's, which isn't checked directly. In our tests that moved a metal's surface energy by about 0.1 J/m², and made an oxide's far too high.", "The surface stress is rough: in our test on one face of a metal, it went from 0.8 to 1.9 N/m with the mesh and the thickness.", "The moments are sizes, for each element's outermost atoms, however deep those lie. Each is within a sphere whose radius is about 0.4 of its atom's shortest bond, so a change in that bond at the face changes the value by that alone.", "The cut breaks 14.4 Ce–Tl (3.29 to 3.46 Å), 9.6 Ce–Pd (3.11 Å), 6.4 Pd–Tl (2.86 to 2.97 Å) and 4.8 Ce–Ce (3.97 Å) bonds per nm², for the two new faces together.", "The slab's two sides differ, so its energy and stress are their means, and any pair of numbers is in the order of the terminations.", "The slab is bare and stoichiometric. A learned potential (PET-OMat) chose its cut and starting positions, from which r²SCAN relaxed it, with its middle held. A reconstruction may have been missed, and no other thickness was tried.", "The values leave out spin–orbit coupling.", "The remaining notes are on the crystal's structure and ground state.", "r²SCAN leaves the 4f electron of trivalent Ce at the Fermi level, which can make an insulator a metal. A partly filled 4f shell has several states in r²SCAN, and a calculation can end in one that is up to 0.1 eV per atom above the lowest.", "r²SCAN can give a metal moments that are too large, or that the real one lacks, and can choose the wrong order."], "caution": "Some of these results are doubtful; see the notes after them.", "structure": {"cell": {"a": 7.914, "c": 3.966}, "sites": [["Ce", "3f", 0.4079, 0, 0], ["Pd", "1a", 0, 0, 0], ["Pd", "2d", "1/3", "2/3", 0.5], ["Tl", "3g", 0.7401, 0, 0.5]], "relaxed_in": "r²SCAN", "starting_structure": "a measured one from the Crystallography Open Database", "slab": {"atoms": 54, "thickness_A": 10.3, "surface_cell": {"a": 7.91, "b": 15.84, "gamma": 90.0}}}, "values": {"mean_surface_energy_J_per_m2": 1.03, "work_function_eV": [3.24, 2.82], "mean_tensile_surface_stress_averaged_over_directions_N_per_m": 0.9, "outer_atoms_move_out_from_slab_middle_A": [{"Tl": -0.12}, {"Ce": -0.26}], "moment_within_spheres_of_topmost_atoms_μB": [{"Ce": 1.09}, {"Ce": 1.08}], "their_moment_within_spheres_in_the_crystal_μB": [{"Ce": 0.98}, {"Ce": 0.98}]}, "ground_state": {"method": "r²SCAN", "program": "dft", "energy_above_hull_meV_per_atom": 0, "magnetic_order": "antiferromagnetic", "kind_of_order_is_decided_in_this_method": false}, "notes_on_the_results": {"notes": ["Those differ slightly, which adds to the error of any difference between the runs, and can by itself fail a check.", "Another cut of this face, which the learned potential puts about as low or lower, wasn't calculated to the end or failed a check.", "The remaining notes are on the crystal's structure and ground state.", "Learned potentials relaxed some other structures of this formula and put them higher, and DFT didn't calculate them, so one may still be lower.", "The magnetic order is undecided, since the lowest states are too close to rank with confidence.", "Spin–orbit coupling takes the ground state's density of states at the Fermi level from 0.86 to 1.25 per eV per atom. So large a change may come from a sharp peak, and is then unreliable."]}, "run_times": {"this_property": ["The learned potential PET-OMat, first guess at the structure, which DFT may not use (18 atoms): 10 s on 4 vCPUs (Intel Xeon).", "The learned potential PET-OMat, screening and relaxations of candidate slabs, 3 runs (at most 96 atoms): from 60 s (1 face) to 2.7 min (8 faces) on 16 vCPUs, summing to 5.0 min.", "r²SCAN relaxation in a fixed cell, 2 runs (spin-polarised, cell with vacuum): 25 min (36 atoms, 25 k-points, 8 steps) and 28 min (54 atoms, 15 k-points, 10 steps) on 16 vCPUs (AMD EPYC).", "r²SCAN single point, 3 runs (spin-polarised): from 8.9 min (36 atoms, 49 k-points, cell with vacuum) to 31 min (54 atoms, 28 k-points, cell with vacuum) on 16 vCPUs (AMD EPYC), summing to 50 min.", "r²SCAN relaxation in a fixed cell, with its SCF unconverged, 4 runs (spin-polarised, cell with vacuum): from 15 min (36 atoms, 25 k-points) to 2.3 h (54 atoms, 15 k-points) on 16 vCPUs (AMD EPYC), summing to 4.3 h.", "r²SCAN relaxation in a fixed cell, out of memory (54 atoms, 15 k-points, spin-polarised, cell with vacuum): 2 s on 32 vCPUs (Intel Xeon).", "r²SCAN relaxation in a fixed cell, 2 runs (36 atoms, 25 k-points, spin-polarised, cell with vacuum): 84 min (5 steps) and 2.7 h (6 steps) on 32 vCPUs.", "r²SCAN single point, with its SCF unconverged, 3 runs (spin-polarised): from 20 min (18 atoms, 490 k-points) to 57 min (36 atoms, 49 k-points, cell with vacuum) on 16 vCPUs (AMD EPYC), summing to 1.8 h.", "r²SCAN single point, 3 runs (spin-polarised): from 14 min (18 atoms, 490 k-points) to 2.2 h (36 atoms, 49 k-points, cell with vacuum) on 32 vCPUs, summing to 3.4 h.", "r²SCAN single point (18 atoms, 441 k-points, spin-polarised): 11 min on 16 vCPUs (AMD EPYC).", "Together these used 371 vCPU-hours.", "These runs were for 5 cuts of its faces together."]}}